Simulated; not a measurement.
{"property": "binding energies and charge levels of a defect pair", "host": "wurtzite AlN", "formula": "AlN", "space_group": "P6_3mc", "defect": "Mg on a site of Al next to an interstitial H", "symbol": "Mg_Al–H_i", "method": "The defects' values and the gaps are calculated by DFT, and not measured. The main ones are the hybrid HSE06's, with PBE0's and r²SCAN's beside them where those were obtained. The program is the DFT code, a plane-wave PAW code, at 420 eV, with one mean-value k-point in each supercell. In every functional the cell is held at r²SCAN's lattice, and the host's sites and the distances between them are r²SCAN's. At each charge r²SCAN relaxed many starts in the small cell (sites, bonds made or broken, spins and random moves), and the best of those in the main cell. HSE06 then relaxed the best few at the charges that might be stable, with further starts where a carrier might settle on one atom. PBE0, whose gap is wider, relaxed HSE06's lowest states again. Charged cells have Kumagai and Oba's correction (Phys. Rev. B 89, 195205), by our own code, with the static permittivity. Band edges are the perfect crystal's in the same functional, a hybrid's from a coarse mesh plus r²SCAN's change to a fine one, and they aren't shifted to the measured gap. As a check of the size, r²SCAN's lowest structures were relaxed again in the large cell. There is no spin–orbit coupling, dispersion term or vibrational energy. Each run's spin is collinear and fixed. Open shells with no net spin were tried only on dangling bonds in a covalent crystal, or where some moments had turned over by themselves. Holes on separate anions were mostly tried only with parallel spins, so their net spin is undecided.", "known_error": "Against 60 measured levels of pairs, most of them in Si and none a deep one in an oxide, this method's HSE06 missed by 0.09 eV on average and by at most 0.42, so close levels or spins may be in the wrong order, and 14 of the 60 came out metastable or at or beyond a band's edge. Against 18 measured binding energies HSE06 missed by 0.21 eV on average and by at most 0.74, nearly always binding too strongly. Other functionals' values weren't checked against measurements. Levels in wide-gap oxides and nitrides are probably less sure, since they move with the share of exact exchange. The large cell moved about 95% of r²SCAN's levels and bindings by 0.09 eV or less, though it tends to move a layered host's further. Searching 61 defects again, with three times the random moves, found a lower state in HSE06 for 5 of them, by 0.2 to 0.5 eV, and at 7 of 183 stable charges.", "definitions": "The two parts are nearest neighbours of their kinds of site, and an interstitial lies beside its partner or on an atom beside it. A binding energy is the separate parts' energy less the pair's, so it's positive where they attract. At a fixed charge the parts share it in the cheapest way that their counted states allow, which may leave a hole (h⁺) or an electron (e⁻) to the crystal. At a given Fermi level each has its own stable charge, and electrons come and go at that level. A neutral defect is the lowest of its neutral state and its charged ones with their carriers given to the crystal, at the band's edge or self-trapped. Each charge has the lowest sites, shape and spin that were found for it, so a level may join states on unlike sites. Levels are thermodynamic. Stable charges, structures and unlabelled values are HSE06's. A level at or just beyond an edge is of a localised state, and may lie inside the real gap, above all where HSE06's is too narrow. Another functional's values are for the same charges, from its own valence band, and may lie outside its own gap. They're left out where no such state was obtained in it, or its lowest isn't counted. A state isn't counted if a carrier has over 30% of its weight spread on the far half of the atoms, so shallow, hydrogen-like levels are missing, and such a donor or acceptor shows as charged across the gap. Nor is one in which the host breaks down at an extreme charge, by joining its anions with more holes than the parts bring or by further atoms leaving their sites, though most that have a milder charge's shape do count, as do most pairs with v_O at +2. Such states weren't searched in full. A state's energy is its cell's less the perfect cell's, with its electrons exchanged at the valence band's top and no reservoir for its atoms. Its nearest atoms are in Å from its middle. An atom's moment is the spin in its share of the cell, which can be a neighbour's dangling bond's. A small v is a vacancy.", "notes_with_values_in_HSE06_unless_they_name_another_method": [], "band_gap_eV": {"HSE06": 5.6, "PBE0": 6.32, "r2SCAN": 4.88}, "binding_energies": {"at_fixed_charge": [{"reaction": "Mg_Al(0) + H_i(+1) → Mg_Al–H_i(+1)", "binding_eV": {"HSE06": 0.59, "PBE0": 0.58, "r2SCAN": 0.65, "r2SCAN_in_the_large_cell": 0.66}}, {"reaction": "Mg_Al(-1) + H_i(+1) → Mg_Al–H_i(0)", "binding_eV": {"HSE06": 1.15, "PBE0": 1.14, "r2SCAN": 1.14, "r2SCAN_in_the_large_cell": 1.12}}, {"reaction": "Mg_Al(-1) + H_i(-1) → Mg_Al–H_i(-2)", "binding_eV": {"HSE06": -0.41, "PBE0": -0.41, "r2SCAN": -0.4, "r2SCAN_in_the_large_cell": -0.39}}], "by_fermi_level_in_HSE06": [{"fermi_level": "the valence band's top", "reaction": "Mg_Al(0) + H_i(+1) → Mg_Al–H_i(+1)", "binding_eV": {"HSE06": 0.59}}, {"fermi_level": "mid-gap", "reaction": "Mg_Al(-1) + H_i(+1) → Mg_Al–H_i(0)", "binding_eV": {"HSE06": 1.15}}, {"fermi_level": "the conduction band's bottom", "reaction": "Mg_Al(-1) + H_i(-1) → Mg_Al–H_i(-2)", "binding_eV": {"HSE06": -0.41}}], "between_neutral_defects_in_HSE06": {"binding_eV": {"HSE06": 4.54}, "with_their_carriers_in_the_crystal": []}}, "stable_charges_in_HSE06": [1, 0, -2], "charge_transition_levels": [{"transition": "(+1/0)", "above_valence_band_eV": {"HSE06": 0.12, "PBE0": 0.48, "r2SCAN": -0.2, "r2SCAN_in_the_large_cell": -0.16}, "below_conduction_band_in_HSE06_eV": 5.48}, {"transition": "(0/-2)", "above_valence_band_eV": {"HSE06": 4.01, "PBE0": 4.39, "r2SCAN": 3.39, "r2SCAN_in_the_large_cell": 3.37}, "below_conduction_band_in_HSE06_eV": 1.59}], "levels_of_metastable_charges_between": [{"transition": "(0/-1)", "above_valence_band_eV": {"HSE06": 5.12, "r2SCAN": 4.39}, "below_conduction_band_in_HSE06_eV": 0.48}, {"transition": "(-1/-2)", "above_valence_band_eV": {"HSE06": 2.9, "r2SCAN": 2.39}, "below_conduction_band_in_HSE06_eV": 2.69}], "parts_alone": {"Mg_Al": {"stable_charges_in_HSE06": [0, -1], "charge_transition_levels": [{"transition": "(0/-1)", "above_valence_band_eV": {"HSE06": 0.68, "PBE0": 1.04, "r2SCAN": 0.29, "r2SCAN_in_the_large_cell": 0.3}, "below_conduction_band_in_HSE06_eV": 4.92}]}, "H_i": {"stable_charges_in_HSE06": [1, -1], "charge_transition_levels": [{"transition": "(+1/-1)", "above_valence_band_eV": {"HSE06": 3.23, "PBE0": 3.61, "r2SCAN": 2.62, "r2SCAN_in_the_large_cell": 2.62}, "below_conduction_band_in_HSE06_eV": 2.37}], "levels_of_metastable_charges_between": [{"transition": "(+1/0)", "above_valence_band_eV": {"HSE06": 4.07, "r2SCAN": 3.36}, "below_conduction_band_in_HSE06_eV": 1.53}, {"transition": "(0/-1)", "above_valence_band_eV": {"HSE06": 2.39, "r2SCAN": 1.87}, "below_conduction_band_in_HSE06_eV": 3.2}]}}, "states": [{"method": "HSE06", "charge": 1, "stable_for_fermi_levels_eV": [0.0, 0.12], "net_spin_μB": 1, "structure": "One Mg lies on a 4-fold site of Al, with 4 N at 1.98 to 2.24 Å. One H lies between the sites, with 1 N at 1.03 Å. Those two atoms are 3.09 Å apart. Its largest moments, in μB, are 0.64 on N.", "energy_eV": {"HSE06": -1399.765}, "of_which_Kumagai_Oba_correction_eV": 0.226, "nearest_atoms": ["Mg 1.29 0.74 0.41", "H -1.29 -0.74 -0.41", "N -0.44 -0.25 -0.11", "N 2.97 -0.20 -0.04", "N 1.32 2.68 -0.04", "Al -1.87 0.86 0.62", "Al -0.19 -2.05 0.61", "Al -0.21 -0.13 -2.08", "N -3.33 -0.12 -0.03", "N -1.77 -2.82 -0.03", "N 1.33 0.77 2.65", "Al -3.34 -1.93 0.58", "Al -3.34 -0.12 -1.94", "Al -1.77 -2.83 -1.94"], "next_state_found": {"method": "HSE06", "higher_by_eV": {"HSE06": 0.08}, "net_spin_μB": 1, "structure": "One Mg lies on a 4-fold site of Al, with 4 N at 1.98 to 2.16 Å. One H lies between the sites, with 1 N at 1.03 Å. Those two atoms are 3.10 Å apart. Its largest moments, in μB, are 0.65 on N."}}, {"method": "HSE06", "charge": 0, "stable_for_fermi_levels_eV": [0.12, 4.01], "net_spin_μB": 0, "structure": "One Mg lies on a 4-fold site of Al, with 4 N at 2.00 to 2.14 Å. One H lies between the sites, with 1 N at 1.03 Å. Those two atoms are 3.17 Å apart.", "energy_eV": {"HSE06": -1399.649}, "of_which_Kumagai_Oba_correction_eV": 0, "nearest_atoms": ["Mg 1.31 0.75 0.48", "H -1.31 -0.75 -0.48", "N -0.46 -0.27 -0.18", "Al -1.87 0.84 0.57", "Al -0.20 -2.04 0.57", "N 2.96 -0.21 -0.12", "N 1.30 2.66 -0.12", "N 1.29 0.74 2.52", "Al -0.22 -0.13 -2.12", "N -3.34 -0.13 -0.08", "N -1.79 -2.83 -0.08", "Al -3.35 -1.94 0.52", "Al -3.35 -0.13 -1.99", "Al -1.79 -2.84 -1.99", "N -1.79 0.77 -2.59"], "next_state_found": {"method": "HSE06", "higher_by_eV": {"HSE06": 0.14}, "net_spin_μB": 0, "structure": "One Mg lies 0.64 Å from a 4-fold site of Al, with 1 H at 1.86 Å and 4 N at 1.95 to 2.35 Å. One H lies between the sites, with 1 N at 1.01 Å. Those two atoms are 1.86 Å apart."}}, {"method": "HSE06", "charge": -1, "stable_for_fermi_levels_eV": null, "net_spin_μB": 1, "structure": "One H lies between the sites, with 3 Al at 1.97 to 2.06 Å, 4 N at 2.07 to 2.32 Å and 1 Mg at 2.32 Å. One Mg lies on a 4-fold site of Al, with 4 N at 2.02 to 2.04 Å and 1 H at 2.32 Å. Those two atoms are 2.32 Å apart. Its largest moments, in μB, are 0.52 on H.", "energy_eV": {"HSE06": -1394.533}, "of_which_Kumagai_Oba_correction_eV": 0.18}, {"method": "HSE06", "charge": -2, "stable_for_fermi_levels_eV": [4.01, 5.6], "net_spin_μB": 0, "structure": "One H lies between the sites, with 3 Al at 1.75 to 1.76 Å. One Mg lies on a 4-fold site of Al, with 4 N at 2.03 to 2.06 Å and 1 H at 2.56 Å. Those two atoms are 2.56 Å apart.", "energy_eV": {"HSE06": -1391.629}, "of_which_Kumagai_Oba_correction_eV": 0.755, "nearest_atoms": ["H 0.77 -0.44 -0.92", "Mg -0.77 0.44 0.92", "Al 2.19 -1.27 -1.51", "Al -0.66 -1.29 -1.50", "Al 0.78 1.22 -1.50", "N 0.90 1.46 0.36", "N -0.81 -1.51 0.36", "N -2.44 1.42 0.30", "N -0.78 0.46 2.98", "N 2.36 -1.36 0.41", "N -0.86 0.50 -2.20", "N 2.40 0.49 -2.23", "N 0.78 -2.33 -2.23", "Al 0.76 -2.25 0.94", "Al 2.33 0.46 0.94"], "next_state_found": {"method": "HSE06", "higher_by_eV": {"HSE06": 0.19}, "net_spin_μB": 0, "structure": "One Mg lies on a 4-fold site of Al, with 1 H at 1.84 Å and 4 N at 2.05 to 2.09 Å. One H lies between the sites, with 2 Al at 1.72 Å and 1 Mg at 1.84 Å. Those two atoms are 1.84 Å apart."}}], "search": {"charges_tried": [-4, -3, -2, -1, 0, 1, 2, 3, 4], "r2SCAN_relaxations_in_the_small_cell": 543, "r2SCAN_relaxations_in_the_main_cell": 52, "HSE06_relaxations": 18}, "host_crystal": {"lattice": "relaxed in r²SCAN", "primitive_cell_Å": ["3.1066 0.0000 0.0000", "-1.5533 2.6904 0.0000", "0.0000 0.0000 4.9785"], "atoms_Å": ["Al 0.0000 1.7936 0.0010", "Al 1.5533 0.8968 2.4902", "N 0.0000 1.7936 1.9008", "N 1.5533 0.8968 4.3900"], "static_permittivity_in_r2SCAN_xx_yy_zz": [7.7, 7.7, 9.1], "supercells": {"small": {"atoms": 72, "nearest_image_Å": 9.6}, "main": {"atoms": 160, "nearest_image_Å": 12.4, "matrix": [[-4, 0, 0], [1, -2, 2], [2, 5, 0]], "k_point": [0.188, 0.145, 0.25]}, "large": {"atoms": 320, "nearest_image_Å": 15.9}}}, "run_times": ["search of many r²SCAN relaxations, four at a time, in the small cell, 13 runs (72 to 73 atoms): 393 to 889 s each on 16 vCPUs (AMD EPYC).", "r²SCAN relaxation, in the main cell, 53 runs: 26 to 172 s each on 8 vCPUs (AMD EPYC).", "HSE06 band edges, in the primitive cell (4 atoms): 8 s on 32 vCPUs (AMD EPYC).", "r²SCAN band edges, in the primitive cell, 2 runs (4 atoms): 6 to 10 s each on 32 vCPUs (AMD EPYC).", "HSE06 relaxation, in the main cell, 19 runs: 5 to 12 s each on one H100.", "r²SCAN relaxation, in the large cell: 29 s on 32 vCPUs (AMD EPYC).", "r²SCAN relaxation, in the large cell, 3 runs: 4 to 7 s each on one H100.", "PBE0 relaxation, in the main cell, 4 runs: 4 to 8 s each on one H100.", "PBE0 band edges, in the primitive cell (4 atoms): 9 s on 32 vCPUs (AMD EPYC)."]}